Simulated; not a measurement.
{"formula": "Sr5Al2As6", "space_group": "Pbam", "property": "band gap", "method": {"name": "HSE06, without phonons or spin–orbit coupling, but for the values that name the coupling", "program": "dft", "known_error": "In our tests on 27 semiconductors to which it gave under 1 eV, HSE06 missed the measured gap by 0.2 eV on average."}, "notes": ["HSE06's band edges were sought on its k-mesh, at points where the ground state's bands lie at or near their edges, and where its own levels pointed to a narrower gap. So a place that symmetry doesn't fix is usually taken from those bands, and is only rough.", "Coordinates of k are in the reciprocal axes of the conventional cell."], "structure": {"cell": {"a": 11.975, "b": 13.699, "c": 4.267}, "sites": [["Sr", "2a", 0, 0, 0], ["Sr", "4g", 0.0879, 0.2535, 0], ["Sr", "4g", 0.1747, 0.5118, 0], ["Al", "4h", 0.1741, 0.7094, 0.5], ["As", "4g", 0.1607, 0.8096, 0], ["As", "4h", 0.0097, 0.4085, 0.5], ["As", "4h", 0.1613, 0.1005, 0.5]], "relaxed_in": "r²SCAN+rVV10", "starting_structure": "a calculated one from the Alexandria database"}, "values": {"band_gap_eV": 0.83, "gap_type": "direct", "valence_top_at": "near k = (0, 0.43, 0)", "conduction_bottom_at": "near k = (0, 0.43, 0)", "least_direct_gap_eV": 0.83, "band_gap_with_spin_orbit_eV": 0.82}, "ground_state": {"method": "r²SCAN+rVV10", "program": "dft", "energy_above_hull_meV_per_atom": 19, "band_gap_eV": 0.5, "magnetic_order": "none"}, "notes_on_the_results": {"notes": ["The gap with spin–orbit coupling is HSE06's, less the 0.01 eV that the coupling takes from the gap in r²SCAN on this structure."]}, "run_times": {"this_property": ["HSE06 single point with band energies (26 atoms, 12 k-points, bands at 5 k-points): 32 s on 32 vCPUs (AMD EPYC).", "r²SCAN single point (26 atoms, 12 k-points): 19 s on 4 vCPUs (AMD EPYC).", "r²SCAN single point (26 atoms, 56 k-points): 15 s on 16 vCPUs (AMD EPYC).", "r²SCAN single point with band energies, 3 runs (26 atoms, 40 k-points): from 13 s (bands at 13 k-points) to 29 s (bands at 70 k-points) on 16 vCPUs (AMD EPYC), summing to 57 s.", "r²SCAN+SOC single point with band energies (26 atoms, 24 k-points, with a search for the band edges over many further k-points): 55 s on 16 vCPUs (AMD EPYC).", "Together these used 52 vCPU-minutes.", "Of these, the runs added for a study of the band edges with spin–orbit coupling (methods run: r²SCAN, r²SCAN+SOC) used 35 vCPU-minutes.", "A calculation may also rest on runs that weren't added for it."]}}